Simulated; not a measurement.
{"material": "amorphous Bi₁₀Te₉₀ oxide", "family": "optical oxide films and glasses", "design": {"base": "Te", "second": "Bi", "second_percent": 10, "third": null, "third_percent": 0, "fourth": null, "fourth_percent": 0}, "nominal_atomic_percent": {"Bi": 3.39, "O": 66.1, "Te": 30.51}, "method": "One cell of this glass, which learned potentials quenched from the melt and DFT then relaxed. One cell's values scatter about the glass's. Springs kept the hot anions from pairing. So fast a quench leaves more disorder than a real glass has, and the composition may really crystallise or unmix. VASP then calculated the cells in r²SCAN+rVV10 at one k-point, without spin. A cell counts as relaxed if no force is over 0.15 eV/Å. A learned potential proposes how the ions follow a strain or a field, and directions in which it slides are pinned. That can leave one cell's modulus a fifth too high. The moduli are Voigt's averages, an upper bound. Neighbours are counted within 1.32 times the cation's usual distance to its three nearest anions, and their means are over the cations. The mean bond length averages each kind of bond's median. The formation energy is from the elements' crystals and molecules, whose runs had their own cutoff and k-meshes, with no correction. The electrons' responses are plain r²SCAN's. The spectrum is of independent electrons on a finer mesh, with the empty bands raised by HSE06's shift. Tauc's line is fitted where α is 30,000 to 200,000 per cm, and no gap is given where it ends well below the cells' lowest transitions. The index is at 633 nm, from ε∞ in a finite field, with that spectrum's dispersion.", "check_against_measurements": {"summary": "Against measurements on dense films and bulk glasses of oxides and oxynitrides, this method's mean error, and its root-mean-square error in a change, were: density 1% low and 5% (45 cases); Young's modulus 18% low and 21% (29 cases); index 1% high and 3% (34 cases); dielectric constant κ 3% low and 37% (76 cases); Tauc gap 13% low and 23% (31 cases, and 1 with no value). Over amorphous materials of all sorts, they were 1% high and 2% for 50 bond lengths, and 1% high and 13% for 53 coordination numbers. No formation energy or thermal conductivity was compared.", "properties": {"density": {"bar": "met", "least_change_taken_as_resolved": "12%"}, "Young's modulus": {"bar": "missed, with an error in a change of 21% (23% among films), against a bar of 11% and 64% for predicting no change", "least_change_taken_as_resolved": "26%"}, "refractive index": {"bar": "missed, with an error in a change of 4.1% among films, against a bar of 3.5% and 19% for predicting no change", "least_change_taken_as_resolved": "7%"}, "dielectric constant κ": {"bar": "missed, with an error in a change of 37% (45% among films), against a bar of 15% and 90% for predicting no change", "least_change_taken_as_resolved": "57%"}, "Tauc gap": {"bar": "missed, with an error in a change of 23%, against a bar of 9% and 39% for predicting no change", "least_change_taken_as_resolved": "26%"}, "mean bond length": {"bar": "missed, with an error in a change of 2.7% among films, against a bar of 2% and 22% for predicting no change", "least_change_taken_as_resolved": "4%"}, "mean coordination number": {"bar": "missed, with an error in a change of 13% (15% among films), against a bar of 10% and 69% for predicting no change", "least_change_taken_as_resolved": "17%"}}}, "atoms_in_the_cell": {"Bi": 4, "O": 66, "Te": 30}, "density_g_per_cm3": 5.953, "youngs_modulus_gpa": 47.765, "mean_coordination": 4.265, "mean_bond_length_angstrom": 2.047, "formation_energy_ev_per_atom": -1.124, "static_dielectric_constant": 24.274, "refractive_index": 2.228, "tauc_gap_ev": 3.433, "bulk_modulus_gpa": 28.551, "shear_modulus_gpa": 19.557, "electronic_dielectric_constant": 4.656, "hse06_gap_between_levels_at_gamma_ev": 3.558, "failures": [], "structure_from_the_learned_potential": {"cubic_cell_side_angstrom": 11.571, "positions_angstrom": {"Bi": [[7.005, 1.213, 1.76], [3.376, 7.236, 2.287], [6.222, 5.26, 8.871], [11.485, 1.74, 5.691]], "O": [[0.188, 2.745, 3.739], [5.614, 8.215, 6.402], [3.484, 10.264, 4.457], [2.126, 1.213, 2.51], [8.753, 5.493, 9.826], [5.671, 10.128, 8.669], [2.09, 6.257, 8.269], [4.403, 7.102, 4.343], [0.287, 1.067, 8.527], [8.311, 7.811, 11.1], [5.566, 11.015, 5.914], [7.366, 7.865, 8.437], [10.629, 9.539, 4.942], [5.71, 3.275, 9.562], [9.629, 2.02, 7.512], [0.489, 7.491, 6.478], [8.972, 0.4, 1.398], [10.16, 11.199, 7.093], [2.071, 2.657, 5.865], [2.862, 9.876, 7.167], [8.613, 5.861, 3.504], [2.263, 5.622, 5.535], [7.366, 7.36, 1.735], [6.919, 10.36, 1.173], [4.891, 0.298, 2.934], [0.846, 3.307, 1.138], [4.343, 1.823, 0.717], [4.868, 8.844, 2.087], [9.939, 3.478, 11.354], [6.595, 4.948, 4.663], [1.169, 11.427, 5.574], [5.107, 3.101, 3.083], [5.475, 5.744, 2.362], [9.959, 0.647, 4.259], [7.212, 1.214, 8.198], [6.364, 5.866, 10.972], [11.145, 7.931, 2.526], [5.448, 2.862, 6.091], [11.549, 5.571, 10.095], [7.288, 1.454, 11.037], [1.897, 9.032, 1.618], [2.139, 0.135, 10.42], [7.87, 4.029, 7.69], [11.344, 1.112, 11.162], [1.049, 3.569, 8.317], [9.329, 3.481, 5.216], [1.978, 9.046, 10.054], [10.164, 6.023, 1.024], [4.103, 5.241, 9.643], [4.537, 10.118, 11.156], [1.626, 7.831, 4.131], [1.117, 5.323, 2.987], [8.759, 9.61, 3.157], [11.0, 10.494, 1.832], [8.088, 3.126, 2.531], [2.959, 1.794, 8.448], [8.501, 10.114, 9.362], [7.227, 0.133, 3.854], [11.153, 10.287, 9.491], [11.251, 8.334, 11.282], [3.308, 4.601, 1.332], [9.673, 8.602, 7.232], [4.138, 7.358, 0.152], [4.083, 8.01, 9.113], [10.685, 5.528, 7.696], [4.733, 5.607, 6.63]], "Te": [[3.713, 9.942, 9.297], [2.694, 3.494, 7.425], [1.494, 1.849, 9.822], [9.41, 4.088, 3.447], [7.898, 2.468, 6.717], [6.013, 1.444, 9.686], [10.72, 2.258, 0.949], [3.797, 7.171, 6.133], [3.081, 6.665, 10.203], [8.839, 10.816, 4.691], [0.17, 6.924, 0.933], [0.308, 6.838, 8.42], [3.038, 11.357, 6.015], [0.654, 9.51, 3.022], [1.743, 3.418, 2.865], [0.727, 10.116, 11.04], [5.774, 8.836, 0.398], [4.883, 4.162, 4.916], [9.998, 0.371, 8.857], [9.072, 8.318, 9.266], [0.68, 6.307, 4.764], [9.036, 10.081, 1.311], [5.511, 10.405, 4.115], [3.467, 0.366, 1.538], [11.272, 9.513, 6.726], [8.061, 6.043, 0.263], [6.736, 9.422, 7.311], [6.823, 6.632, 3.524], [5.053, 3.988, 1.388], [10.214, 4.373, 9.333]]}}, "structure_relaxed_by_dft": {"cubic_cell_side_angstrom": 11.685, "positions_angstrom": {"Bi": [[7.072, 1.163, 1.777], [3.428, 7.293, 2.277], [6.278, 5.288, 8.944], [11.571, 1.728, 5.712]], "O": [[0.198, 2.821, 3.809], [5.682, 8.283, 6.497], [3.489, 10.402, 4.502], [2.191, 1.243, 2.612], [8.873, 5.523, 9.925], [5.755, 10.114, 8.79], [2.084, 6.285, 8.282], [4.441, 7.249, 4.384], [0.286, 1.253, 8.658], [8.37, 7.832, 11.188], [5.564, 11.186, 5.931], [7.475, 7.882, 8.528], [10.724, 9.664, 4.997], [5.675, 3.275, 9.524], [9.742, 2.058, 7.601], [0.457, 7.558, 6.503], [9.048, 0.357, 1.347], [10.32, 11.36, 7.174], [1.88, 2.857, 6.148], [2.895, 10.033, 7.206], [8.62, 5.799, 3.422], [2.313, 5.764, 5.525], [7.395, 7.347, 1.701], [6.934, 10.438, 1.11], [4.933, 0.293, 2.978], [0.885, 3.303, 1.208], [4.376, 1.833, 0.798], [4.915, 8.897, 2.066], [10.192, 3.514, 11.465], [6.618, 5.018, 4.69], [1.195, 11.584, 5.597], [5.171, 3.136, 3.135], [5.48, 5.776, 2.406], [10.002, 0.648, 4.296], [7.342, 1.26, 8.365], [6.448, 5.878, 11.032], [11.232, 8.031, 2.456], [5.515, 2.941, 6.159], [11.63, 5.759, 10.221], [7.303, 1.668, 11.185], [1.916, 9.063, 1.636], [2.138, 0.025, 10.346], [7.95, 4.053, 7.762], [11.54, 1.118, 11.325], [1.229, 3.679, 8.801], [9.319, 3.471, 5.246], [2.019, 9.109, 10.127], [10.201, 6.153, 0.972], [4.147, 5.308, 9.702], [4.547, 10.158, 11.259], [1.561, 7.908, 4.118], [1.136, 5.374, 3.017], [8.859, 9.736, 3.148], [11.109, 10.59, 1.828], [8.112, 3.075, 2.557], [2.978, 1.824, 8.541], [8.624, 10.111, 9.59], [7.295, 0.076, 3.859], [11.349, 10.453, 9.506], [11.346, 8.459, 11.334], [3.316, 4.605, 1.427], [9.777, 8.739, 7.341], [4.136, 7.326, 0.136], [4.116, 8.049, 9.219], [10.875, 5.569, 7.797], [4.757, 5.68, 6.65]], "Te": [[3.792, 9.98, 9.406], [2.709, 3.584, 7.648], [1.602, 1.848, 9.973], [9.42, 4.039, 3.472], [7.982, 2.482, 6.834], [6.092, 1.489, 9.797], [10.892, 2.275, 0.962], [3.833, 7.249, 6.16], [3.124, 6.714, 10.3], [8.898, 10.918, 4.695], [0.106, 7.023, 0.837], [0.349, 6.947, 8.433], [3.055, 11.495, 6.064], [0.668, 9.538, 3.006], [1.756, 3.491, 2.932], [0.782, 10.242, 11.035], [5.866, 8.96, 0.412], [4.931, 4.215, 4.983], [10.19, 0.46, 8.905], [9.168, 8.35, 9.417], [0.696, 6.365, 4.787], [9.235, 10.173, 1.32], [5.506, 10.52, 4.191], [3.496, 0.389, 1.63], [11.35, 9.609, 6.778], [8.125, 6.065, 0.231], [6.832, 9.409, 7.447], [6.878, 6.65, 3.496], [5.062, 3.999, 1.451], [10.396, 4.483, 9.473]]}}, "run_times": ["melt and quench on the learned potential PET-MAD-S 1.6 (with VASP's single points, to correct its pressure), 6 runs (98 to 103 atoms): 9,676 to 9,956 s each on 4 vCPUs (AMD EPYC).", "r²SCAN+rVV10 relaxation in VASP, 6 runs (98 to 103 atoms): 822 to 3,404 s each on 16 vCPUs (AMD EPYC).", "r²SCAN response to a field in VASP, 4 runs (98 to 100 atoms): 1,854 to 2,362 s each on 16 vCPUs (AMD EPYC).", "r²SCAN response to a field in VASP (again, by damped steps, as the Born charges had missed their sum rule) (100 atoms): 1,324 s on 16 vCPUs (Intel Xeon).", "r²SCAN+rVV10 force constants in VASP, 4 runs (98 to 100 atoms): 715 to 1,127 s each on 16 vCPUs (AMD EPYC).", "r²SCAN+rVV10 elastic constants in VASP, 6 runs (98 to 103 atoms): 1,045 to 1,799 s each on 16 vCPUs (AMD EPYC, Intel Xeon).", "HSE06 levels in VASP, 4 runs (98 to 100 atoms): 269 to 386 s each on 16 vCPUs (AMD EPYC).", "r²SCAN optical spectrum in VASP, 4 runs (98 to 100 atoms): 501 to 1,006 s each on 16 vCPUs (AMD EPYC)."]}